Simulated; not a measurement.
{"formula": "C15H9F5N2O2", "space_group": "P-1", "property": "Bader charges", "method": {"name": "r²SCAN+rVV10, with Bader's analysis of the density", "program": "our DFT code", "known_error": "In our tests on over 100 crystals, our DFT code's and VASP's mean charges of an element differed by 0.01 e in the median, and by about 0.3 e at most, in perchlorates, where our DFT code's match a calculation with all the electrons."}, "notes": ["Sites are numbered by element in the order of the structure's list, and are given only where an element's atoms differ by 0.05 e or more.", "A Bader charge is not an oxidation state: in a salt it's usually smaller, and in an alloy it also counts how the atoms share the space.", "Our own script averages the atoms' charges, and gives any maximum of the density on a bond between two like atoms of a non-metal or metalloid to those atoms.", "The remaining notes are on the crystal's structure and ground state.", "In a crystal of molecules, the gap in r²SCAN+rVV10 was typically 35 to 45% narrower than by G₀W₀ in our tests."], "values": {"mean_charges_e": {"C": 0.46, "H": 0.17, "O": -1.24, "N": -1.33, "F": -0.67}, "charges_of_unlike_sites_e": {"C1": 0.63, "C2": -0.04, "C3": 0.08, "C4": -0.01, "C5": 1.59, "C6": 0.66, "C7": 1.55, "C8": -0.04, "C9": 0.59, "C10": 0.34, "C11": 0.37, "C12": 0.67, "C13": -0.04, "C14": 0.65, "C15": -0.04, "H1": 0.11, "H2": 0.51, "H3": 0.06, "H4": 0.06, "H5": 0.08, "H6": 0.09, "H7": 0.07, "H8": 0.5, "H9": 0.06, "N1": -1.3, "N2": -1.36}, "mean_basin_volumes_Å3": {"C": 8.6, "H": 5.3, "O": 17.2, "N": 13.5, "F": 14.8}}, "structure": {"cell": {"a": 6.002, "b": 6.95, "c": 15.426, "alpha": 93.54, "beta": 96.28, "gamma": 92.44}, "sites": [["C", "2i", 0.0328, 0.2449, 0.3035], ["C", "2i", 0.0409, 0.7574, 0.3617], ["C", "2i", 0.0582, 0.2507, 0.2147], ["C", "2i", 0.0643, 0.7628, 0.2732], ["C", "2i", 0.1263, 0.8252, 0.8538], ["C", "2i", 0.2016, 0.3089, 0.3685], ["C", "2i", 0.1879, 0.7609, 0.0873], ["C", "2i", 0.2203, 0.808, 0.4252], ["C", "2i", 0.2663, 0.3227, 0.1952], ["C", "2i", 0.2725, 0.8196, 0.2481], ["C", "2i", 0.2866, 0.8119, 0.0043], ["C", "2i", 0.4054, 0.3806, 0.3466], ["C", "2i", 0.4274, 0.8631, 0.3993], ["C", "2i", 0.4368, 0.3882, 0.2592], ["C", "2i", 0.454, 0.8687, 0.3114], ["H", "2i", 0.076, 0.274, 0.7758], ["H", "2i", 0.048, 0.6132, 0.9342], ["H", "2i", 0.1205, 0.288, 0.6189], ["H", "2i", 0.1991, 0.8022, 0.4938], ["H", "2i", 0.3072, 0.9686, 0.0029], ["H", "2i", 0.3856, 0.089, 0.7095], ["H", "2i", 0.4545, 0.7546, 0.0052], ["H", "2i", 0.4619, 0.9064, 0.1528], ["H", "2i", 0.4295, 0.1006, 0.5524], ["O", "2i", 0.0133, 0.6613, 0.085], ["O", "2i", 0.2538, 0.9622, 0.841], ["N", "2i", 0.1383, 0.7384, 0.9291], ["N", "2i", 0.3135, 0.8353, 0.1606], ["F", "2i", 0.1599, 0.8177, 0.6703], ["F", "2i", 0.1674, 0.3058, 0.4522], ["F", "2i", 0.3124, 0.329, 0.1123], ["F", "2i", 0.3706, 0.5382, 0.7632], ["F", "2i", 0.4325, 0.5586, 0.5914]], "relaxed_in": "r²SCAN+rVV10", "starting_structure": "a measured one from the Crystallography Open Database"}, "ground_state": {"method": "r²SCAN+rVV10", "program": "our DFT code", "energy_above_hull_meV_per_atom": 313, "magnetic_order": "none"}, "notes_on_the_results": {"notes": ["The basins leave out 2% of the cell, where the density is under 0.001 electrons per bohr³.", "The remaining notes are on the crystal's structure and ground state.", "Its volume ends 8% smaller than in the measured structure from which it began. The calculation leaves out thermal and zero-point expansion."]}, "run_times": {"this_property": ["Our DFT code, r²SCAN+rVV10 single point with Bader charges (66 atoms, 60 k-points): 60 s on 16 vCPUs (Intel Xeon)."]}}